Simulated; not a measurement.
{"formula": "CaAg(SO4)2", "space_group": "P-1", "property": "band gap", "method": {"name": "HSE06, without phonons or spin–orbit coupling", "program": "dft", "known_error": "We have no test on such magnets, and in our tests on 44 magnetic insulators of 3d metals HSE06 missed the measured gap by 0.7 eV on average."}, "notes": ["Whether the gap is direct is judged in the zone of the magnetic cell, which is twice as large as the crystal's primitive cell and folds its bands.", "The remaining notes are on the crystal's structure and ground state.", "r²SCAN can choose the wrong magnetic order, or give one to a crystal that really has none."], "caution": "The crystal's structure or ground state is in some doubt; see the notes after the results.", "structure": {"cell": {"a": 5.144, "b": 5.374, "c": 6.623, "alpha": 77.95, "beta": 69.29, "gamma": 68.61}, "sites": [["Ag", "1a", 0, 0, 0], ["Ca", "1g", 0, 0.5, 0.5], ["S", "2i", 0.4022, 0.871, 0.3057], ["O", "2i", 0.2674, 0.2357, 0.7689], ["O", "2i", 0.2905, 0.7503, 0.1799], ["O", "2i", 0.2971, 0.7714, 0.5326], ["O", "2i", 0.3071, 0.162, 0.2645]], "relaxed_in": "r²SCAN", "starting_structure": "a calculated one from the Alexandria database"}, "values": {"band_gap_eV": 2.13, "gap_type": "indirect", "least_direct_gap_eV": 2.21, "sizes_of_the_largest_moments_within_atomic_spheres_μB": {"Ag": 0.53}}, "ground_state": {"method": "r²SCAN", "program": "dft", "energy_above_hull_meV_per_atom": 36, "band_gap_eV": 0.83, "magnetic_order": "antiferromagnetic", "kind_of_order_is_decided_in_this_method": false}, "notes_on_the_results": {"notes": ["The remaining notes are on the crystal's structure and ground state.", "The crystal's relaxation began in space group P-3m1 with 12 atoms in the primitive cell, and didn't keep that symmetry.", "The magnetic order is undecided, since the states that were compared may fill their orbitals differently.", "Against the structure on which the magnetic orders were first compared, the lowest one's relaxation strains the crystal by up to 6.4% and shifts atoms by up to 0.27 Å."]}, "run_times": {"this_property": ["HSE06 single point with band energies (24 atoms, 24 k-points, bands at 9 k-points, spin-polarised): 49 s on 16 vCPUs (AMD EPYC)."]}}